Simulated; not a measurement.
{"formula": "TaNb6W5", "space_group": "Immm", "property": "relaxed structure and formation energy", "method": {"name": "r²SCAN", "program": "our DFT code", "known_error": "On alloys and other crystals with few anions or none in our tests, it missed measured formation enthalpies by 0.05 eV per atom and volumes by 1.5% on average. Its competing phases and elements may have used any of our builds. Put on one zero, their energies agreed within 0.13 meV per atom in nine of ten, but about one magnetic run in fifty ended in another state."}, "notes": ["A learned potential took the relaxation's first steps, and DFT finished it. No distortion of lower symmetry was looked for, except any that an order of spins or orbitals brings, so the crystal may be unstable against one.", "The values with spin–orbit coupling rest on a further run, with no atom moved. All the others leave it out. In our tests on six compounds, our DFT code and VASP differed by 0.01 eV per atom on average in the coupling's effect on the formation energy.", "The hull is built from a list of measured and predicted phases of these elements, in the same method. Most of those were relaxed by a learned potential and then loosely by DFT, which in a few left the potential's cell as it was.", "In our tests the cohesive energies of 22 transition metals missed by 0.4 eV per atom on average, and a compound carries its elements' errors in proportion.", "The states at the Fermi level are averaged over about 0.1 eV.", "A label such as Nb1 counts that element's sites, in the structure's order.", "The formation energy is relative to bcc Ta, bcc Nb and bcc W.", "Our list of phases has no other structure of this formula, so none was compared."], "values": {"formation_energy_eV_per_atom": -0.024, "energy_above_hull_meV_per_atom": 35, "cohesive_energy_eV_per_atom": 7.22, "band_gap_eV": 0.0, "states_at_fermi_level_per_eV_per_atom": 0.82, "unenhanced_sommerfeld_coefficient_mJ_per_K2_per_mol_of_atoms": 1.92, "density_g_per_cm3": 13.5, "volume_Å3_per_atom": 16.99, "magnetic_order": "none", "formation_energy_with_spin_orbit_eV_per_atom": -0.013, "band_gap_with_spin_orbit_eV": 0.0, "states_at_fermi_level_with_spin_orbit_per_eV_per_atom": 0.83, "dimensions_of_bonding": 3, "is_polar": false, "nearest_neighbours_Å": {"Nb–W": 2.79, "Ta–Nb": 2.82}, "neighbours": {"Ta": "8 Nb (4 at 2.82 and 4 at 2.83 Å) and 6 W (4 at 3.23 and 2 at 3.24 Å)", "Nb1": "6 W (4 at 2.79 and 2 at 2.81 Å), 2 Ta at 2.82 Å and 6 Nb (1 at 3.19, 4 at 3.25 and 1 at 3.30 Å)", "Nb2": "7 W at 2.79 to 2.82 Å, 1 Ta at 2.83 Å and 6 Nb at 3.20 to 3.27 Å", "W1": "8 Nb (4 at 2.79 and 4 at 2.82 Å), 4 W at 3.24 Å and 2 Ta at 3.24 Å", "W2": "8 Nb (4 at 2.79 and 4 at 2.80 Å) and 6 W (4 at 3.24 and 2 at 3.25 Å)", "W3": "8 Nb (2 at 2.79 and 6 at 2.81 Å), 2 Ta at 3.23 Å and 4 W (2 at 3.24 and 2 at 3.25 Å)"}, "lowest_mixture_of_other_formulas": [{"formula": "NbW", "space_group": "Fd-3m", "share_of_atoms": 0.5, "formation_energy_eV_per_atom": -0.058, "structure_is_from": "OQMD"}, {"formula": "TaW2", "space_group": "I4/mmm", "share_of_atoms": 0.25, "formation_energy_eV_per_atom": -0.119, "structure_is_from": "OQMD"}, {"formula": "Nb", "share_of_atoms": 0.25}], "energy_above_that_mixture_meV_per_atom": 35}, "structure": {"cell": {"a": 4.579, "b": 6.484, "c": 13.736}, "sites": [["Ta", "2a", 0, 0, 0], ["Nb", "4h", 0, 0.2459, 0.5], ["Nb", "8l", 0, 0.2521, 0.1684], ["W", "2d", 0.5, 0, 0.5], ["W", "4i", 0, 0, 0.333], ["W", "4j", 0.5, 0, 0.1655]], "relaxed_in": "r²SCAN", "before_relaxation": {"source": "a calculated one from the Alexandria database", "space_group": "Immm", "cell": {"a": 4.621, "b": 6.525, "c": 13.722}, "sites": [["Ta", "2a", 0, 0, 0], ["Nb", "4h", 0, 0.246, 0.5], ["Nb", "8l", 0, 0.252, 0.1683], ["W", "2d", 0.5, 0, 0.5], ["W", "4i", 0, 0, 0.3329], ["W", "4j", 0.5, 0, 0.1657]]}}, "repeats": [{"of": "relaxation and ground state", "report": ["VASP relaxed TaNb₆W₅ again in r²SCAN, from our DFT code's structure but with its own starting spins, with VASP's own PAW files and energies of the elements. Our DFT code's values are in brackets.", "It has space group Immm, with a = 4.578 Å (4.579 Å), b = 6.485 Å (6.484 Å), c = 13.736 Å (13.736 Å), and no atom shifted by more than 0.001 Å within the cell.", "Formation energy: −0.024 eV per atom (−0.024).", "Volume: 16.99 Å³ per atom (16.99).", "Gap: 0.00 eV (0.00)."], "run_times": {"this_calculation": ["The learned potential PET-OMat, finite-difference Hessian to precondition DFT's relaxation, 2 runs (12 atoms): 10 s each on 4 vCPUs (AMD EPYC)."]}}], "notes_on_the_results": {"notes": ["No lower state came from starting with parallel spins."]}, "run_times": {"relaxation_and_ground_state": ["The learned potential PET-MAD, first guess at the structure, which DFT may not use (12 atoms): 9 s on 4 vCPUs (AMD EPYC).", "Our DFT code, r²SCAN single point, 4 runs (12 atoms): from 11 s (160 k-points, light settings) to 23 s (160 k-points, spin-polarised, light settings) on 4 vCPUs (AMD EPYC), summing to 68 s.", "Our DFT code, r²SCAN single point (12 atoms, 480 k-points): 10 s on 16 vCPUs (AMD EPYC).", "Our DFT code, r²SCAN relaxation, 2 runs (12 atoms): 11 s (192 k-points, 5 steps) and 31 s (480 k-points, 4 steps) on 16 vCPUs.", "Our DFT code, r²SCAN single point with band energies (12 atoms, 240 k-points, bands at 194 k-points): 14 s on 16 vCPUs (AMD EPYC).", "Our DFT code, r²SCAN single point with density of states (12 atoms, 135 k-points, 1,080-point k-mesh for the density of states): 10 s on 16 vCPUs (Intel Xeon).", "Our DFT code, r²SCAN+SOC single point with density of states (12 atoms, 135 k-points, 1,080-point k-mesh for the density of states): 57 s on 16 vCPUs (AMD EPYC).", "Together these used 41 vCPU-minutes."]}}